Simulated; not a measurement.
{"formula": "Ba4Sr5", "space_group": "I4/mmm", "property": "Bader charges", "method": {"name": "r²SCAN, with Bader's analysis of the density", "program": "our DFT code", "known_error": "In our tests on over 100 crystals, our DFT code's and VASP's mean charges of an element differed by 0.01 e in the median, and by about 0.3 e at most, in perchlorates, where our DFT code's match a calculation with all the electrons."}, "notes": ["Sites are numbered by element in the order of the structure's list, and are given only where an element's atoms differ by 0.05 e or more.", "A Bader charge is not an oxidation state: in a salt it's usually smaller, and in an alloy it also counts how the atoms share the space.", "Our own script averages the atoms' charges, and gives any maximum of the density on a bond between two like atoms of a non-metal or metalloid to those atoms."], "caution": "Some of these results are doubtful; see the notes after them.", "values": {"mean_charges_e": null}, "structure": {"cell": {"a": 13.372, "c": 6.227}, "sites": [["Ba", "8i", 0.3285, 0, 0], ["Sr", "2a", 0, 0, 0], ["Sr", "8h", 0.3361, 0.3361, 0]], "relaxed_in": "r²SCAN", "starting_structure": "a calculated one from the Alexandria database"}, "ground_state": {"method": "r²SCAN", "program": "our DFT code", "energy_above_hull_meV_per_atom": 19, "magnetic_order": "antiferromagnetic"}, "notes_on_the_results": {"notes": ["A run for this analysis departs from the ground state's: a moment differs by 0.15 μB. So one of the two isn't converged, or they are in different states. For that reason its figures, which follow, don't count as the crystal's values.", "Bader charges, in e, as each element's mean: Ba +0.27 and Sr −0.21.", "Where an element's atoms differ, their charges by site are: Ba +0.22 to +0.31.", "The atoms' regions have mean volumes, in Å³, of: Ba 58.3 and Sr 64.7.", "The remaining notes are on the crystal's structure and ground state.", "Only some starts reach its moments, and DFT often gives such a metal moments that the real one lacks, so this one's may not be real.", "In its magnetic order, a distortion strains the crystal by up to 0.4% and shifts atoms by up to 0.01 Å, which is averaged out in the structure that is given."]}, "run_times": {"this_property": ["Our DFT code, r²SCAN single point with Bader charges, 2 runs (18 atoms, 100 k-points, spin-polarised): 6.0 to 24 min each on 16 vCPUs (AMD EPYC)."]}}